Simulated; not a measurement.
{"formula": "CuAlSeS", "space_group": "Cc", "property": "band gap under pressure", "method": {"name": "r²SCAN, from cells of slightly less and more volume with the shape and atoms relaxed, at 0 K", "program": "dft", "known_error": "In our tests of r²SCAN on nine mostly stiff crystals without moments, the gap's dE/d ln V was on average 1.0 eV from the measured one and its dE/dP 7 meV per GPa, though a soft crystal's error per GPa can be many times that."}, "notes": ["The remaining notes are on the crystal's structure and ground state.", "r²SCAN puts Cu's and Ag's filled d levels too high, so such a compound's gap is typically 0.6 to 1.1 eV too narrow, and can close."], "structure": {"cell": {"a": 7.699, "b": 7.698, "c": 6.584, "beta": 125.29}, "sites": [["Cu", "4a", 0, 0.1403, 0], ["Al", "4a", 0.0209, 0.3812, 0.5003], ["Se", "4a", 0.1401, 0.1245, 0.7501], ["S", "4a", 0.1361, 0.3801, 0.2506]], "relaxed_in": "r²SCAN", "starting_structure": "a calculated one from the Open Quantum Materials Database"}, "values": {"gap_slope_with_pressure_meV_per_GPa": 71.2, "gap_slope_with_log_volume_eV": -5.66, "least_direct_gap_slope_with_log_volume_eV": -5.66, "hydrostatic_bulk_modulus_GPa": 79.6}, "ground_state": {"method": "r²SCAN", "program": "dft", "energy_above_hull_meV_per_atom": 5, "band_gap_eV": 1.88, "magnetic_order": "none"}, "notes_on_the_results": {"notes": ["With 2% less and more volume (steps of 0.02 in ln V), and the shape and atoms relaxed, the pressure changes by +1.67 and −1.52 GPa, which is a bulk modulus of 79.6 GPa. Each 1% of volume changes a by 0.36%, b by 0.35% and c by 0.32%, and the angles too.", "The r²SCAN gap changes by +115 meV when squeezed and by −112 meV when stretched, so dE/d ln V is −5.66 eV and dE/dP is 71.2 meV per GPa.", "The gap stays direct, so the least direct gap has nearly the same slope."]}, "run_times": {"this_property": ["r²SCAN relaxation in a fixed cell, 7 runs (8 atoms, 245 k-points): from 10 s (1 step) to 27 s (4 steps) on 16 vCPUs (AMD EPYC), summing to 2.1 min.", "r²SCAN single point with band energies, 3 runs (8 atoms, 60 k-points, bands at 44 k-points): 13 to 15 s each on 4 vCPUs (AMD EPYC), summing to 41 s.", "Together these used 37 vCPU-minutes."]}}